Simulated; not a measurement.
{"formula": "La2Ir5Ge4", "space_group": "Fmmm", "property": "Bader charges", "method": {"name": "r²SCAN, with Bader's analysis of the density", "program": "our DFT code", "known_error": "In our tests on over 100 crystals, our DFT code's and VASP's mean charges of an element differed by 0.01 e in the median, and by about 0.3 e at most, in perchlorates, where our DFT code's match a calculation with all the electrons."}, "notes": ["Sites are numbered by element in the order of the structure's list, and are given only where an element's atoms differ by 0.05 e or more.", "A Bader charge is not an oxidation state: in a salt it's usually smaller, and in an alloy it also counts how the atoms share the space.", "Our own script averages the atoms' charges, and gives any maximum of the density on a bond between two like atoms of a non-metal or metalloid to those atoms.", "Electrons between the atoms, as in an electride, count as an atom's unless the density has a maximum there.", "The values leave out spin–orbit coupling."], "structure": {"cell": {"a": 5.695, "b": 9.897, "c": 14.738}, "sites": [["La", "8i", 0, 0, 0.3725], ["Ir", "4a", 0, 0, 0], ["Ir", "8e", 0.25, 0.25, 0], ["Ir", "8f", 0.25, 0.25, 0.25], ["Ge", "16m", 0, 0.1615, 0.1285]], "relaxed_in": "r²SCAN", "starting_structure": "a calculated one from the Alexandria database"}, "values": {"mean_charges_e": {"La": 1.69, "Ir": -0.92, "Ge": 0.31}, "charges_of_unlike_sites_e": {"Ir1": -0.89, "Ir2": -0.84, "Ir3": -1.02}, "mean_basin_volumes_Å3": {"La": 21.1, "Ir": 21.3, "Ge": 14.8}}, "ground_state": {"method": "r²SCAN", "program": "our DFT code", "energy_above_hull_meV_per_atom": 71, "magnetic_order": "none"}, "run_times": {"this_property": ["Our DFT code, r²SCAN single point with Bader charges (11 atoms, 480 k-points): 14 s on 16 vCPUs (AMD EPYC)."]}}